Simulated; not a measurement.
{"formula": "WSeS", "space_group": "P-3m1", "property": "orbital make-up of the electronic states", "method": {"name": "r²SCAN+rVV10, with Löwdin's projections of the states", "program": "our DFT code", "known_error": "In our tests on 61 crystals, our DFT code and VASP agreed within 0.05 eV on a centre and 1 point on a share nine times in ten, but another choice of orbitals often changes a share by 10 to 60% of itself, and typically moves a centre by 0.1 eV, or by 0.3 for an early metal's d and 0.7 for a metal's p."}, "notes": ["Our DFT code projects the states on free atoms' orbitals, made orthogonal by Löwdin's method, and our own script averages over energy, so counts and shares are approximate.", "A shell's centre is the mean energy of the middle 80% of its filled states, over all its element's atoms, and its marks are the means around their 10% and 90% points. Its count includes its share of the bonds, so a formally empty shell has one too.", "Energies are from the valence-band top, and states are counted down to −17 eV. A shell may have gaps between its marks, so its centre is a mean and needn't be a level. Weight in a distant band can pull a mark far out, and the centre too.", "The shares of the highest filled and the lowest empty state are means over any states that are degenerate with them. Those within 0.3 eV can differ, since a flatter band nearby can outweigh that state.", "The rest of the states lies in shells that aren't named, such as most elements' outer s, or in no orbital, as between the atoms. Most metals' empty p shells aren't projected on, so their neighbours' counts and shares take in part of that weight.", "These states are calculated without spin–orbit coupling, which would split Se 4p and W 5d.", "The remaining notes are on the crystal's structure and ground state.", "With spin–orbit coupling a gap in r²SCAN+rVV10 is usually too narrow, so it needn't be nearer the real one than the gap without."], "caution": "The crystal's structure or ground state is in some doubt; see the notes after the results.", "structure": {"cell": {"a": 3.232, "c": 25.659}, "sites": [["W", "2d", "1/3", "2/3", 0.1207], ["W", "2d", "1/3", "2/3", 0.6293], ["Se", "2d", "1/3", "2/3", 0.3048], ["Se", "2d", "1/3", "2/3", 0.4365], ["S", "2d", "1/3", "2/3", 0.8191], ["S", "2d", "1/3", "2/3", 0.9393]], "relaxed_in": "r²SCAN+rVV10", "starting_structure": "a calculated one from the Alexandria database"}, "values": {"filled_shells": {"W 5d": {"electrons_per_atom": 4.9, "centre_eV": -3.57, "lower_mark_eV": null, "upper_mark_eV": -1.0}, "Se 4p": {"electrons_per_atom": 4.2, "centre_eV": -3.64, "lower_mark_eV": -6.2, "upper_mark_eV": -1.3}, "S 3p": {"electrons_per_atom": 4.3, "centre_eV": -4.36, "lower_mark_eV": -6.8, "upper_mark_eV": -2.2}}, "shares_within_0.3_eV_of_the_valence_band_top_percent": {"W 5d": 69, "Se 4p": 19, "S 3p": 7, "the rest": 5}, "shares_within_0.3_eV_of_the_conduction_band_bottom_percent": {"W 5d": 81, "S 3p": 9, "the rest": 10}, "shares_of_the_highest_filled_state_percent": {"W 5d": 63, "S 3p": 16, "Se 4p": 13, "the rest": 8}, "shares_of_the_lowest_empty_state_percent": {"W 5d": 82, "S 3p": 6, "the rest": 12}}, "ground_state": {"method": "r²SCAN+rVV10", "program": "our DFT code", "energy_above_hull_meV_per_atom": 13, "magnetic_order": "none"}, "notes_on_the_results": {"notes": ["Part of W 5d lies far down, among the s bands, which pull its lower mark down to −9.0 eV, so that isn't given as a value.", "The remaining notes are on the crystal's structure and ground state.", "At its size, the gap in r²SCAN+rVV10 is typically 20 to 40% too narrow, by our tests, and can be under half the real one."]}, "run_times": {"this_property": ["Our DFT code, r²SCAN+rVV10 single point with density of states (12 atoms, 363 k-points, 1,200-point k-mesh for the density of states): 16 s on 16 vCPUs (AMD EPYC)."]}}